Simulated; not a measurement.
{"formula": "LiMnUSe4", "space_group": "Imma", "property": "Bader charges", "method": {"name": "r²SCAN+rVV10, with Bader's analysis of the density", "program": "our DFT code", "known_error": "In our tests on over 100 crystals, our DFT code's and VASP's mean charges of an element differed by 0.01 e in the median, and by about 0.3 e at most, in perchlorates, where our DFT code's match a calculation with all the electrons."}, "notes": ["A Bader charge is not an oxidation state: in a salt it's usually smaller, and in an alloy it also counts how the atoms share the space.", "Our own script averages the atoms' charges, and gives any maximum of the density on a bond between two like atoms of a non-metal or metalloid to those atoms.", "Electrons between the atoms, as in an electride, count as an atom's unless the density has a maximum there.", "The values leave out spin–orbit coupling.", "The remaining notes are on the crystal's structure and ground state.", "A partly filled 5f shell has several states in r²SCAN, and a calculation can end in one that is up to 0.1 eV per atom above the lowest, with another gap and another ranking of the magnetic orders.", "The ground state's moments on uranium are the spins alone, without the orbital moments that spin–orbit coupling brings. The real moments on uranium, and their order, may be quite different, or they may vanish.", "r²SCAN puts the filled 5f levels of uranium too high and the empty ones too low, which can close a gap, and then makes its magnetic order unreliable.", "Without a U, r²SCAN+rVV10 can turn an insulating sulfide or selenide with moments into a metal, as r²SCAN did GaV₄S₈ in our tests, though most such metals had no gap in HSE06 either.", "r²SCAN+rVV10 can give a metal moments that are too large, or that the real one lacks, and can choose the wrong order."], "caution": "The crystal's structure or ground state is in some doubt; see the notes after the results.", "values": {"mean_charges_e": {"Li": 0.89, "Mn": 1.19, "U": 1.99, "Se": -1.02}, "mean_basin_volumes_Å3": {"Li": 4.0, "Mn": 12.0, "U": 20.0, "Se": 33.7}}, "structure": {"cell": {"a": 7.865, "b": 8.459, "c": 10.276}, "sites": [["Li", "4e", 0, 0.25, 0.654], ["Mn", "4c", 0.25, 0.25, 0.25], ["U", "4a", 0, 0, 0], ["Se", "8h", 0, 0.037, 0.2637], ["Se", "8i", 0.236, 0.25, 0.9927]], "relaxed_in": "r²SCAN+rVV10", "starting_structure": "a calculated one from the Alexandria database"}, "ground_state": {"method": "r²SCAN+rVV10", "program": "our DFT code", "energy_above_hull_meV_per_atom": 48, "magnetic_order": "ferromagnetic"}, "notes_on_the_results": {"notes": ["The remaining notes are on the crystal's structure and ground state.", "The search of magnetic orders also led to another form, with space group Imma and 24.48 Å³ per atom, which is 4 meV per atom lower.", "Spin–orbit coupling takes the ground state's density of states at the Fermi level from 0.29 to 0.51 per eV per atom. So large a change may come from a sharp peak, and is then unreliable."]}, "run_times": {"this_property": ["Our DFT code, r²SCAN+rVV10 single point with Bader charges (14 atoms, 360 k-points, spin-polarised): 2.1 min on 16 vCPUs (Intel Xeon)."]}}